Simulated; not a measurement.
{"material": "amorphous SiO₂/largely crystalline HfO₂ with an oxide layer of 75% Sn and 25% Tm", "family": "dipole layers between amorphous silica and largely crystalline hafnia", "design": {"dopant": "Sn", "codopant": "Tm", "share": 25}, "added_cations_1e14_per_cm2": {"Sn": 5.44, "Tm": 1.81}, "method": "Learned potentials made this structure. NEP89 quenched the two films, and PET-MAD relaxed them, and then, with every mass set to 25 u, melted the middle of the stack at 5000 K, held it at 3200 K for 4.5 ps, cooled it to 1400 K in 9 ps and then to 100 K, and relaxed it. r²SCAN in our DFT code at 500 eV (PAW, Γ point, dipole correction) then relaxed it for up to 12 steps, towards 0.12 eV/Å. Atoms tagged 0 stayed where the potentials put them, and those tagged 2 moved as one body. The undoped stacks' and crystalline oxides' values were calculated beforehand in our DFT code, with the same PAW files. A threshold shift is the vacuum step of a blank, which is the same stack with a layer of HfO₂, less this stack's. The learned potential is poor for open 4f shells, so it melted Lu in place of Tm, and only the DFT relaxation tells the two apart. There Tm is trivalent, with its 4f electrons held in the core, so their levels are left out of the gap.", "check_against_measurements": "This method missed its check: for six elements, differences between mean shifts were 0.32 V off, where 0.25 was allowed and predicting no change gives 0.44. That supports a large change's direction, and not its size. The other quantities are unchecked. No measured shift was compared for Sn. No measured shift was compared for Tm.", "limits": "There is no silicon channel, gate metal or fixed charge, and the layer was put at the interface by hand. The potentials have no explicit long-range electrostatics. PET-MAD's energies favour large dipoles more than r²SCAN's do, so it probably exaggerates differences between layers. The slab's free faces can set its gap. The melt's height is fixed by an assumed volume for each oxide, which the added thickness mostly repeats.", "note": "This is one small glass. Its step scatters from glass to glass by 0.6 to 1.2 V, depending on the layer, so only the mean of many is a prediction. A state's shares are as our DFT code divides it among the atoms, and another division would give other shares.", "caution": "Some of these results are doubtful; see the notes after them.", "zero_of_the_shifts": "The blank only adds HfO₂ to HfO₂, which should shift nothing, yet its vacuum step lies 0.26 ± 0.05 V from that of the stack with no layer, for an unknown cause. So the zero of these shifts is unsure by about that much, and those from the blank were mostly more negative than the measured ones. This layer's mean shift is negative from the blank and positive from the stack with no layer, so the calculation doesn't show which way it moves a threshold.", "threshold_shift_of_all_cells_V": {"mean": -0.07, "standard_error": 0.075, "cells": 117, "mean_from_the_stack_with_no_layer": 0.19}, "r2SCAN": {"vacuum_step_hafnia_less_silica_eV": -1.92, "slab_gap_eV": 3.06, "highest_filled_state_shares": {"O": 0.95, "Si": 0.0, "Hf": 0.02, "Sn": 0.01, "Tm": 0.02}, "lowest_empty_state_shares": {"O": 0.58, "Si": 0.01, "Hf": 0.08, "Sn": 0.32, "Tm": 0.01}, "threshold_shift_V": 1.035, "largest_force_left_eV_per_angstrom": 0.088, "dopants": {"Sn": {"effective_coordination_number": 4.77, "oxygen_bond_angstrom": 2.012, "share_of_its_oxygens_on_Si": 0.28, "share_of_its_oxygens_on_Hf": 0.56}, "Tm": {"effective_coordination_number": 5.13, "oxygen_bond_angstrom": 2.182, "share_of_its_oxygens_on_Si": 0.18, "share_of_its_oxygens_on_Hf": 0.55}}, "Si_O_Si_bridges": 43, "oxygens_on_one_Si": 10, "O_O_bonds": 0}, "structure_from_the_learned_potentials": {"cell_angstrom": [10.5, 10.5, 29.0], "elements": "O Si O O O O Si O O O Si O O Si O O Si Si Si O O Si O O O Si Si O Si O O O Si O O Si Si O O Si O Si O Si O O O O Si Si O O Si O O Si O O Si O O O O O O O Si O O O Si O O O Hf O O O O O Hf O O Hf O O Hf O O O Hf O O O Hf O O O Hf O Hf O O O O O O O O O O O Hf O O Hf Hf Hf O O Hf O O Hf Hf Hf Hf Hf Hf Hf O O O Hf Hf Hf O O O O O O Hf O O O O O Sn O Tm Sn O O O Sn O O Sn Sn O O O Sn Tm O O", "tags": "01001000101100110111010010110011010010011000100000010010000101110110111111221222111211221221211221211122211212222211212222212122211111112111121211111111111111111111111", "positions_angstrom": [[7.891, 5.193, 6.229], [9.347, 1.492, 10.331], [6.822, 0.282, 7.959], [1.609, 0.13, 7.91], [1.82, 1.537, 10.178], [0.536, 1.276, 5.788], [8.693, 3.921, 6.893], [8.406, 7.182, 7.93], [3.797, 9.113, 11.798], [0.491, 7.145, 7.823], [8.38, 5.056, 9.795], [7.862, 1.776, 9.76], [2.058, 3.404, 5.279], [9.74, 7.282, 8.869], [9.635, 6.079, 9.965], [6.878, 8.607, 9.781], [4.563, 2.6, 8.168], [2.549, 8.191, 11.26], [3.069, 5.197, 11.303], [6.993, 5.848, 9.476], [5.439, 8.671, 7.662], [10.098, 9.164, 11.344], [3.94, 5.146, 5.141], [1.858, 6.798, 5.55], [2.841, 5.372, 9.701], [4.308, 0.776, 5.839], [6.357, 7.131, 10.251], [9.497, 8.635, 12.788], [6.03, 9.64, 8.813], [7.02, 7.79, 5.756], [10.2, 3.831, 16.515], [3.718, 1.28, 11.81], [7.302, 1.797, 8.225], [9.786, 8.561, 9.857], [4.41, 7.724, 5.395], [0.564, 7.515, 6.226], [1.116, 3.432, 15.724], [9.622, 7.086, 5.599], [4.414, 2.258, 5.09], [3.01, 2.377, 10.866], [9.472, 0.16, 11.234], [1.221, 1.483, 8.712], [6.127, 2.892, 8.266], [3.434, 6.524, 5.876], [6.627, 6.838, 11.833], [3.928, 3.719, 7.213], [5.436, 10.142, 5.482], [4.317, 1.161, 7.431], [8.194, 6.815, 6.35], [3.628, 3.622, 5.624], [8.135, 2.38, 6.941], [2.568, 6.656, 11.923], [0.884, 2.815, 6.208], [3.536, 6.479, 7.486], [10.131, 1.379, 8.928], [1.424, 10.497, 6.288], [8.848, 4.271, 8.454], [2.868, 0.084, 5.551], [5.616, 8.594, 6.046], [9.971, 2.648, 11.277], [0.703, 9.109, 5.969], [2.552, 7.984, 9.626], [2.4, 3.702, 11.6], [5.082, 10.406, 9.914], [10.112, 3.799, 6.12], [4.004, 2.74, 9.655], [3.431, 6.733, 9.056], [1.507, 2.741, 7.725], [4.824, 7.049, 9.796], [6.28, 3.505, 13.516], [4.69, 10.468, 11.521], [1.201, 9.034, 11.537], [6.271, 8.912, 16.047], [5.061, 8.612, 18.351], [10.032, 0.562, 22.38], [8.285, 9.946, 22.093], [9.897, 0.788, 20.345], [6.533, 9.624, 23.905], [8.283, 7.222, 21.901], [8.28, 1.973, 21.894], [6.515, 4.777, 18.398], [10.134, 3.118, 19.533], [6.455, 5.659, 16.579], [4.782, 8.476, 23.482], [10.044, 6.087, 20.302], [8.492, 2.047, 14.151], [1.281, 8.478, 23.486], [1.281, 4.7, 22.096], [4.328, 1.576, 14.582], [4.781, 9.947, 22.09], [8.281, 3.224, 23.48], [3.678, 6.962, 15.649], [8.282, 4.697, 22.094], [7.926, 8.809, 18.372], [6.515, 10.201, 17.478], [3.033, 1.931, 23.849], [3.036, 7.182, 23.858], [4.598, 6.057, 18.237], [6.532, 5.811, 22.384], [3.084, 0.814, 20.204], [6.142, 1.604, 14.057], [8.416, 5.95, 18.338], [4.78, 4.699, 22.094], [6.528, 7.183, 23.853], [6.531, 1.932, 23.847], [3.036, 5.936, 20.223], [1.171, 5.622, 18.361], [4.778, 7.224, 21.898], [3.022, 8.594, 20.202], [4.78, 1.973, 21.894], [10.028, 1.93, 23.852], [1.281, 9.948, 22.093], [3.031, 0.562, 22.378], [1.278, 7.226, 21.903], [6.554, 0.812, 20.188], [8.229, 2.046, 19.746], [8.283, 8.476, 23.484], [5.345, 7.257, 16.608], [3.03, 9.624, 23.906], [1.278, 1.975, 21.896], [4.78, 3.224, 23.479], [10.033, 9.622, 23.909], [10.029, 7.18, 23.862], [3.04, 4.64, 18.132], [10.031, 5.814, 22.387], [1.161, 1.714, 19.79], [1.28, 3.226, 23.482], [6.534, 0.56, 22.378], [3.03, 5.814, 22.386], [3.156, 9.891, 18.553], [10.238, 8.43, 19.359], [2.485, 3.134, 19.242], [4.816, 0.674, 18.229], [8.448, 7.365, 19.732], [4.557, 7.302, 19.845], [4.922, 2.078, 19.708], [6.531, 4.372, 23.907], [6.583, 3.353, 20.04], [6.512, 6.364, 20.073], [4.848, 3.539, 18.239], [0.106, 8.295, 16.262], [10.031, 4.371, 23.91], [1.344, 7.196, 19.741], [3.03, 4.372, 23.909], [8.047, 3.397, 17.992], [9.436, 10.485, 15.926], [8.011, 4.281, 11.166], [8.436, 0.77, 18.104], [6.433, 4.876, 12.192], [0.641, 0.668, 13.58], [8.684, 2.043, 16.286], [10.306, 9.461, 14.405], [4.584, 4.909, 11.681], [3.068, 9.857, 16.504], [2.25, 7.968, 18.052], [10.166, 2.334, 13.184], [1.771, 9.011, 14.319], [2.365, 4.267, 16.319], [2.141, 8.093, 16.049], [9.861, 9.671, 17.789], [6.735, 1.175, 16.026], [0.769, 3.668, 14.137], [1.16, 0.174, 18.41], [9.908, 4.664, 18.331], [2.556, 0.645, 14.86], [5.916, 0.247, 12.538], [1.296, 1.865, 16.009]]}, "structure_after_r2SCAN": {"cell_angstrom": [10.5, 10.5, 29.0], "elements": "O Si O O O O Si O O O Si O O Si O O Si Si Si O O Si O O O Si Si O Si O O O Si O O Si Si O O Si O Si O Si O O O O Si Si O O Si O O Si O O Si O O O O O O O Si O O O Si O O O Hf O O O O O Hf O O Hf O O Hf O O O Hf O O O Hf O O O Hf O Hf O O O O O O O O O O O Hf O O Hf Hf Hf O O Hf O O Hf Hf Hf Hf Hf Hf Hf O O O Hf Hf Hf O O O O O O Hf O O O O O Sn O Tm Sn O O O Sn O O Sn Sn O O O Sn Tm O O", "tags": "01001000101100110111010010110011010010011000100000010010000101110110111111221222111211221221211221211122211212222211212222212122211111112111121211111111111111111111111", "positions_angstrom": [[7.891, 5.193, 6.229], [9.347, 1.496, 10.282], [6.822, 0.282, 7.959], [1.609, 0.13, 7.91], [1.812, 1.53, 10.18], [0.536, 1.276, 5.788], [8.693, 3.921, 6.893], [8.406, 7.182, 7.93], [3.786, 9.091, 11.797], [0.491, 7.145, 7.823], [8.388, 5.064, 9.79], [7.852, 1.777, 9.76], [2.058, 3.404, 5.279], [9.74, 7.282, 8.869], [9.642, 6.09, 9.972], [6.873, 8.619, 9.801], [4.563, 2.6, 8.168], [2.543, 8.161, 11.247], [3.097, 5.17, 11.304], [7.007, 5.865, 9.479], [5.439, 8.671, 7.662], [10.091, 9.162, 11.275], [3.94, 5.146, 5.141], [1.858, 6.798, 5.55], [2.892, 5.34, 9.699], [4.308, 0.776, 5.839], [6.363, 7.135, 10.263], [9.48, 8.574, 12.684], [6.03, 9.64, 8.813], [7.02, 7.79, 5.756], [10.365, 3.619, 16.347], [3.69, 1.235, 11.821], [7.302, 1.797, 8.225], [9.754, 8.597, 9.794], [4.41, 7.724, 5.395], [0.564, 7.515, 6.226], [1.283, 3.232, 15.562], [9.622, 7.086, 5.599], [4.414, 2.258, 5.09], [3.014, 2.353, 10.863], [9.494, 0.176, 11.21], [1.221, 1.483, 8.712], [6.127, 2.892, 8.266], [3.434, 6.524, 5.876], [6.626, 6.832, 11.85], [3.928, 3.719, 7.213], [5.436, 10.142, 5.482], [4.317, 1.161, 7.431], [8.194, 6.815, 6.35], [3.628, 3.622, 5.624], [8.135, 2.38, 6.941], [2.57, 6.628, 11.91], [0.884, 2.815, 6.208], [3.536, 6.479, 7.486], [10.124, 1.363, 8.885], [1.424, 10.497, 6.288], [8.848, 4.271, 8.454], [2.868, 0.084, 5.551], [5.616, 8.594, 6.046], [9.995, 2.664, 11.195], [0.703, 9.109, 5.969], [2.56, 7.953, 9.618], [2.416, 3.681, 11.59], [5.044, 10.394, 9.886], [10.112, 3.799, 6.12], [4.021, 2.706, 9.666], [3.451, 6.713, 9.055], [1.507, 2.741, 7.725], [4.835, 7.045, 9.807], [6.392, 3.487, 13.52], [4.681, 10.436, 11.49], [1.19, 9.012, 11.467], [6.43, 8.726, 15.847], [5.204, 8.396, 18.129], [10.154, 0.267, 22.115], [8.406, 9.651, 21.828], [10.039, 0.514, 20.088], [6.654, 9.329, 23.64], [8.405, 6.927, 21.636], [8.402, 1.677, 21.628], [6.649, 4.549, 18.126], [10.301, 2.854, 19.294], [6.607, 5.468, 16.33], [4.903, 8.181, 23.217], [10.159, 5.786, 20.034], [8.59, 1.916, 13.998], [1.403, 8.183, 23.22], [1.403, 4.404, 21.83], [4.437, 1.547, 14.551], [4.903, 9.652, 21.825], [8.403, 2.928, 23.214], [3.842, 6.786, 15.349], [8.404, 4.402, 21.828], [8.066, 8.578, 18.168], [6.645, 9.999, 17.289], [3.155, 1.636, 23.584], [3.158, 6.887, 23.593], [4.732, 5.837, 17.962], [6.654, 5.516, 22.119], [3.193, 0.504, 19.96], [6.233, 1.555, 13.988], [8.57, 5.736, 18.054], [4.901, 4.404, 21.829], [6.65, 6.888, 23.588], [6.653, 1.636, 23.582], [3.186, 5.655, 19.956], [1.324, 5.351, 18.155], [4.9, 6.928, 21.633], [3.136, 8.312, 19.95], [4.901, 1.677, 21.628], [10.15, 1.635, 23.587], [1.403, 9.652, 21.828], [3.153, 0.267, 22.113], [1.4, 6.93, 21.638], [6.666, 0.546, 19.912], [8.33, 1.799, 19.521], [8.405, 8.18, 23.219], [5.487, 7.057, 16.347], [3.152, 9.329, 23.64], [1.4, 1.68, 21.63], [4.902, 2.928, 23.214], [10.155, 9.327, 23.644], [10.151, 6.885, 23.596], [3.214, 4.395, 17.95], [10.153, 5.518, 22.122], [1.3, 1.448, 19.541], [1.402, 2.93, 23.216], [6.655, 0.265, 22.112], [3.152, 5.518, 22.121], [3.294, 9.633, 18.295], [10.375, 8.147, 19.118], [2.77, 2.839, 19.087], [4.906, 0.459, 17.975], [8.564, 7.1, 19.478], [4.688, 7.055, 19.583], [4.983, 1.863, 19.432], [6.653, 4.076, 23.642], [6.671, 3.098, 19.794], [6.646, 6.096, 19.799], [5.009, 3.31, 17.939], [0.241, 8.092, 16.062], [10.153, 4.076, 23.644], [1.487, 6.943, 19.48], [3.151, 4.076, 23.644], [8.202, 3.184, 17.806], [9.552, 10.279, 15.757], [8.018, 4.279, 11.154], [8.579, 0.536, 17.904], [6.462, 4.874, 12.21], [0.733, 0.532, 13.444], [8.859, 1.84, 16.112], [10.424, 9.301, 14.256], [4.602, 4.866, 11.724], [3.196, 9.625, 16.255], [2.422, 7.689, 17.786], [10.266, 2.201, 13.048], [1.862, 8.806, 14.089], [2.525, 4.079, 16.139], [2.273, 7.862, 15.787], [9.983, 9.434, 17.594], [6.876, 1.015, 15.89], [0.917, 3.491, 13.989], [1.281, -0.098, 18.169], [10.05, 4.44, 18.149], [2.716, 0.471, 14.618], [5.925, 0.206, 12.48], [1.474, 1.666, 15.847]]}, "notes_on_the_results": {"known_limit": "Where our DFT code holds a lanthanide's 4f shell in the core, it uses pslibrary's PAW files with an added f projector. That projector was set by agreement with VASP, so a repeat in VASP isn't wholly independent. "}, "run_times": ["melt and quench of 2 cells with the learned potential PET-MAD, 64 runs (167 atoms): 2,134 to 5,450 s each on 4 vCPUs (AMD EPYC, Intel Xeon).", "r²SCAN relaxation in our DFT code, 127 runs (167 atoms): 148 to 1,973 s each on 16 vCPUs (AMD EPYC, Intel Xeon).", "HSE06 single point in our DFT code, 4 runs (167 atoms): 492 to 807 s each on 16 vCPUs (AMD EPYC)."]}